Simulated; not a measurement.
{"formula": "V3Mn", "space_group": "R-3m", "property": "magnetic ordering temperature, exchange couplings and magnons", "method": {"name": "r²SCAN linear response, with a classical Monte Carlo", "program": "The DFT code and UppASD 6.0.2"}, "notes": ["The spins are turned slightly, with all the electrons free to relax, and the energy is mapped on E = −Σ J e·e over pairs of unit vectors, so a positive J favours parallel spins.", "The Curie–Weiss temperature is much rougher than an ordering temperature, and can have the wrong sign where couplings compete.", "A coupling's neighbours are the number of such pairs that an atom of its first site has, on average.", "An element's sites are numbered as they come in the structure.", "The remaining notes are on the crystal's structure and ground state.", "r²SCAN can give a metal moments that are too large, or that the real one lacks, and can choose the wrong order."], "caution": "Some of these results are doubtful; see the notes after them.", "values": {"neel_temperature_K": 952, "mean_field_temperature_K": 1520, "curie_weiss_temperature_K": -2680, "model_keeps_the_order": true, "magnon_bandwidth_meV": 631, "fastest_magnon_speed_km_per_s": 170, "slowest_magnon_speed_km_per_s": 89, "mean_spins_with_what_they_induce_μB": {"V2": 1.09, "Mn": 1.64}, "chief_couplings": [{"pair": "V2–Mn", "distance_Å": 2.52, "neighbours": 3, "spins": "opposed", "J_meV": -100.8}, {"pair": "V2–Mn", "distance_Å": 2.7, "neighbours": 1, "spins": "parallel", "J_meV": -28.1}, {"pair": "V2–Mn", "distance_Å": 4.79, "neighbours": 3, "spins": "opposed", "J_meV": -4.7}, {"pair": "V2–V2", "distance_Å": 2.96, "neighbours": 3, "spins": "parallel", "J_meV": -12.9}, {"pair": "V2–V2", "distance_Å": 2.96, "neighbours": 3, "spins": "opposed", "J_meV": -5.8}, {"pair": "V2–V2", "distance_Å": 4.08, "neighbours": 6, "spins": "parallel", "J_meV": 1.2}, {"pair": "V2–V2", "distance_Å": 5.04, "neighbours": 3, "spins": "opposed", "J_meV": -5.7}, {"pair": "V2–V2", "distance_Å": 5.04, "neighbours": 3, "spins": "parallel", "J_meV": -0.5}, {"pair": "Mn–Mn", "distance_Å": 4.08, "neighbours": 6, "spins": "parallel", "J_meV": -25.8}, {"pair": "Mn–Mn", "distance_Å": 4.3, "neighbours": 6, "spins": "opposed", "J_meV": -15.2}]}, "structure": {"cell": {"a": 4.078, "c": 10.796}, "sites": [["V", "3a", 0, 0, 0], ["V", "6c", 0, 0, 0.25], ["Mn", "3b", 0, 0, 0.5]], "relaxed_in": "r²SCAN", "starting_structure": "a calculated one from the Open Quantum Materials Database"}, "ground_state": {"method": "r²SCAN", "program": "dft", "energy_above_hull_meV_per_atom": null, "magnetic_order": "antiferromagnetic"}, "notes_on_the_results": {"notes": ["In this calculation it is a metal. The spins of V2 are given the atoms' own moments, by Hirshfeld's partitioning, since the DFT code's figure for the moment that turns with each is much smaller, or of the other sign. The magnons depend on that choice, and are rough.", "All of one atom's couplings add up to: V2 +304, Mn +527 meV. In such a sum each counts as positive where it favours this order. The model fades them out between 12 and 24 Å, and each sum is of the faded ones, though the chief couplings are given whole. In the model, parallel spins lie 502 meV per spin above this order, with the structure held.", "In the model this order is stable against every small turn, so no spiral, canting or other order lies lower.", "Pairs with the small moments of V2 carry 84% of the couplings. Such moments change their size as they turn, which the model leaves out, so the temperatures are rough. Couplings that oppose this order cancel 30% of those that favour it. The Monte Carlo's figure is sensitive to errors in that share.", "The magnons are from linear spin-wave theory without anisotropy. The higher magnons would be broadened by the electrons' spin flips.", "The response is on a k-mesh of 864 points, with a smearing of 0.1 eV.", "A metal's distant couplings converge slowly. In our test on 142 metals of up to 16 atoms, by the force theorem, a k-mesh 1.5 times as fine, with the couplings faded out by 36 Å, changed the mean-field temperature by a median 1%. It changed those stiffnesses and magnon speeds that we would give as values by a median 3%, and one in ten by over 14%, and it reversed the order's stability against small turns in 9 of the metals.", "The remaining notes are on the crystal's structure and ground state.", "The energy above the hull isn't given, since it didn't pass our checks.", "The crystal's relaxation began in space group Fm-3m with 4 atoms in the primitive cell, and didn't keep that symmetry.", "Against the structure on which the magnetic orders were first compared, the lowest one's relaxation strains the crystal by up to 5.6%."]}, "run_times": {"this_property": ["r²SCAN single point (8 atoms, 196 k-points, spin-polarised, light settings): 10 s on 4 vCPUs (AMD EPYC).", "r²SCAN single point with exchange couplings (8 atoms, 864 k-points, spin-polarised): 11 min on 8 vCPUs (Intel Xeon).", "UppASD, classical Heisenberg Monte Carlo temperature scan with the model's ground state and spin waves (6 spins and 9,954 couplings per cell, supercells of some thousands of spins): 20 min on 4 vCPUs (AMD EPYC).", "Together these used 2.8 vCPU-hours."]}}